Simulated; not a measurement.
{"formula": "Cs2AgF4", "space_group": "Cmce", "property": "relaxed structure and ground state", "method": {"name": "MS2", "program": "VASP 6.6.1", "in_general": "The crystal is relaxed with density functional theory in VASP, a plane-wave PAW code, using MS2, a meta-GGA functional, with spin. DFT starts from a learned potential's guess (PET-MAD or PET-OMat) where that lies near the starting structure, and from the starting structure too where the guess goes far. A few collinear magnetic orders are tried wherever a moment survives, and the relaxation keeps the starting symmetry unless such an order lowers it. All this is at 0 K, for perfectly ordered crystals, without zero-point energy, spin–orbit coupling, a Hubbard U or long-range dispersion forces. VASP gives the energies, forces and stresses, and our own optimiser moves the atoms and the cell, with the stress corrected for the finite cutoff. In our tests, runs on one structure settled in states up to 0.17 eV per atom apart, and volumes were up to 8% too small.", "caveats": ["An early structure has it in I4/mmm. This is the accepted orthorhombic one, with long and short Ag–F bonds in each layer."]}, "values": {"volume_Å3_per_atom": 21.47, "density_g_per_cm3": 4.97, "formation_energy_eV_per_atom": -2.099, "band_gap_eV": 1.07, "least_direct_gap_eV": 1.61, "magnetic_order": "ferromagnetic", "net_spin_moment_μB_per_formula_unit": 1.0, "largest_atomic_spin_moment_μB": 0.57}, "structure": {"cell": {"a": 14.242, "b": 6.498, "c": 6.495}, "sites": [["Cs", "8d", 0.358, 0, 0], ["Ag", "4a", 0, 0, 0], ["F", "8d", 0.1493, 0, 0], ["F", "8f", 0, 0.2285, 0.2286]], "relaxed_in": "MS2", "starting_structure": "a calculated one from the Materials Project", "before_relaxation": {"space_group": "Cmce", "cell": {"a": 14.291, "b": 6.435, "c": 6.434}, "sites": [["Cs", "8d", 0.3566, 0, 0], ["Ag", "4a", 0, 0, 0], ["F", "8d", 0.1494, 0, 0], ["F", "8f", 0, 0.2325, 0.2307]]}}, "notes_on_the_results": {"notes": ["Relaxed Cs₂AgF₄: space group Cmce, 14 atoms in the primitive cell, 21.47 Å³ per atom, 4.97 g/cm³", "Neighbours: Cs has 9 F (1 at 2.97, 4 at 3.07 and 4 at 3.25 Å). Ag has 6 F (2 at 2.10, 2 at 2.13 and 2 at 2.49 Å) [AgF₆ octahedron, uneven bonds]. F1 has 1 Ag at 2.13 Å and 5 Cs (1 at 2.97 and 4 at 3.25 Å). F2 has 2 Ag at 2.10 and 2.49 Å (180° apart) and 4 Cs at 3.07 Å. The shortest Cs–Ag distance is 3.83 Å.", "DFT ends in this structure both from the starting structure and from a learned potential's guess.", "Formation energy: −2.099 eV per atom, from bcc Cs (space group Im-3m), fcc Ag (space group Fm-3m) and F₂ molecules.", "Magnetism: undecided, since the lowest states are too close to rank with confidence. One has opposed spins and no net moment, and the results here are for another, which is ferromagnetic, with a net moment of 1.00 μB per formula unit (μ₀M = 0.078 T). The pairs that F bridges at over 140° are Ag–F–Ag at 4.59 Å (180°). The moments within atomic spheres, whose radii are about 0.4 of each atom's shortest bond and so grow with it, are Ag 0.57, F1 0.10, F2 0.10 μB.", "No state is clearly lower than this one, of those found from nine collinear starts. On the structure relaxed from parallel spins, rougher runs with fewer k-points give the states these energies in meV per Ag, by the share of Ag–Ag pairs that are opposed: none at 4.59 Å, none at 6.50 Å and all at 7.83 Å, −7.5; parallel, 0; half at 4.59 Å, half at 6.50 Å and all at 7.83 Å, +9.8; half at 4.59 Å, half at 6.50 Å and half at 7.83 Å, +10.1; all at 4.59 Å, none at 6.50 Å and all at 7.83 Å, +10.1. With the full k-points, and relaxed only where that promised a gain, the best other state lies 0.1 meV per Ag lower. That is within these runs' error, and here parallel spins are shown. The list leaves out further states, from +11.0 up.", "Band gap (MS2): 1.07 eV, from the top of the valence bands at Γ in the majority spin to the bottom of the conduction bands at the zone-boundary point k = (1, 0, 0.5) in the other. The least direct gap within one spin is 1.61 eV, at a point near k = (0, 0.2, 0.2). Here k is in the reciprocal axes of the conventional cell."]}, "run_times": {"this_calculation": ["VASP, MS2 single point, 12 runs (light settings): from 2.6 min (14 atoms, 16 k-points) to 22 min (28 atoms, 12 k-points, spin-polarised) on 4 vCPUs, summing to 99 min.", "VASP, MS2 single point, 5 runs (spin-polarised): from 6.8 min (14 atoms, 96 k-points) to 20 min (28 atoms, 48 k-points) on 16 vCPUs, summing to 63 min.", "The learned potential PET-OMat, finite-difference Hessian to precondition DFT's relaxation, 2 runs (14 atoms): 8 to 11 s each on 4 vCPUs.", "VASP, MS2 relaxation, 2 runs (14 atoms, spin-polarised): 17 min (16 k-points, 3 steps) and 21 min (36 k-points, 7 steps) on 16 vCPUs (AMD EPYC).", "VASP, MS2 single point with band energies (14 atoms, 96 k-points, bands at 136 k-points, spin-polarised): 22 min on 16 vCPUs (Intel Xeon).", "Together these used 40 vCPU-hours."]}}